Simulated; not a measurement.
{"formula": "Pt3CrO8", "space_group": "P6_3mc", "property": "magnetic ground state among collinear orders", "method": {"name": "r²SCAN", "program": "dft", "known_error": "On oxides and halides that come out as metals without a U in our tests, it told rightly whether a magnet has a net moment or is an antiferromagnet in 25 of 44, and gave moments to 32 of 38 that have no magnetic order. Its competing phases and elements may have used one too. Put on one zero, their energies agreed within 0.13 meV per atom in nine of ten, but about one magnetic run in fifty ended in another state."}, "notes": ["The moments are spins alone, and a site's is that within a sphere whose radius is about 0.4 of its atom's shortest bond.", "A label such as O3 counts that element's sites, in the structure's order.", "The values with spin–orbit coupling rest on a further run, with no atom moved and the spins started along c. All the others leave it out.", "The polarisation is averaged over about 0.1 eV.", "Without a U, r²SCAN can turn an insulating oxide or halide with moments into a metal.", "r²SCAN can give a metal moments that are too large, or that the real one lacks, and can choose the wrong order."], "caution": "Some of these results are doubtful; see the notes after them.", "structure": {"cell": {"a": 6.091, "c": 8.601}, "sites": [["Pt", "6c", 0.1678, 0.8322, 0], ["Cr", "2b", "1/3", "2/3", 0.2881], ["O", "2a", 0, 0, 0.1124], ["O", "2b", "1/3", "2/3", 0.8863], ["O", "6c", 0.1683, 0.8317, 0.3861], ["O", "6c", 0.4754, 0.5246, 0.1339]], "relaxed_in": "r²SCAN", "starting_structure": "a calculated one from the Alexandria database"}, "values": {"magnetic_order": "ferromagnetic", "kind_of_order_is_decided_in_this_method": false, "net_moment_μB_per_formula_unit": 2.0, "magnetisation_T": 0.17, "site_moments_μB": {"Pt": -0.04, "Cr": 2.02, "O3": -0.07}, "spin_polarisation_at_fermi_level_percent": 100, "whole_band_gap_of_the_insulating_spin_eV": 2.09, "with_spin_orbit": {"sizes_of_spin_moments_μB": {"Cr": 2.03}, "net_spin_moment_μB_per_formula_unit": 2.03}, "without_it_on_the_same_k_points": {"sizes_of_spin_moments_μB": {"Cr": 2.02}, "net_spin_moment_μB_per_formula_unit": 2.0}, "list_of_orders": [{"order": "parallel spins", "energy_meV_per_magnetic_atom": 0}, {"order": "spins opposed in half of the Cr–Cr pairs at 5.56 Å and none at 6.09 Å", "energy_meV_per_magnetic_atom": 4.0}, {"order": "spins opposed in all of the Cr–Cr pairs at 5.56 Å and none at 6.09 Å", "energy_meV_per_magnetic_atom": 7.4}, {"order": "spins opposed in 1/3 of the Cr–Cr pairs at 5.56 Å and 2/3 at 6.09 Å", "energy_meV_per_magnetic_atom": 20}]}, "ground_state": {"method": "r²SCAN", "program": "dft", "energy_above_hull_meV_per_atom": 106}, "notes_on_the_results": {"notes": ["By their coarse meshes of k-points, the list's energies can be several meV off.", "The magnetic order is undecided, since the lowest states are too close to rank with confidence. One of them has opposed spins and no net moment, and the values are for another.", "This is the lowest state found from 17 collinear starts. The list's distances and energies, per Cr, are from rougher runs with fewer k-points, on the structure relaxed from parallel spins. With the full k-points, and relaxed only where that promised a gain, the best other state lies 3.9 meV per Cr higher. The list leaves out further states, from +22 up.", "The Cr ions lie on a symmetry axis and, by a rough count from the net moment, may have their d level partly filled, and no run started from a Jahn–Teller distortion that alternates from ion to ion. So r²SCAN could have missed a gap that needs such a distortion, or an order of the orbitals or charges.", "It is a half-metal, with its gap in the minority spin."]}}